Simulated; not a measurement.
{"formula": "Rb2HAsO4·2H2O", "space_group": "P2_1/c", "property": "Bader charges", "method": {"name": "r²SCAN, with Bader's analysis of the density", "program": "our DFT code", "known_error": "In our tests on over 100 crystals, our DFT code's and VASP's mean charges of an element differed by 0.01 e in the median, and by about 0.3 e at most, in perchlorates, where our DFT code's match a calculation with all the electrons."}, "notes": ["A Bader charge is not an oxidation state: in a salt it's usually smaller, and in an alloy it also counts how the atoms share the space.", "Our own script averages the atoms' charges, and gives any maximum of the density on a bond between two like atoms of a non-metal or metalloid to those atoms.", "The remaining notes are on the crystal's structure and ground state.", "The gap in r²SCAN is typically 20 to 30% too narrow, by our tests."], "structure": {"cell": {"a": 7.668, "b": 13.742, "c": 7.974, "beta": 119.25}, "sites": [["Rb", "4e", 0.2411, 0.2356, 0.2519], ["Rb", "4e", 0.2461, 0.5801, 0.757], ["H", "4e", 0.1722, 0.0315, 0.8844], ["H", "4e", 0.1605, 0.0853, 0.4534], ["H", "4e", 0.2726, 0.734, 0.4981], ["H", "4e", 0.3494, 0.0832, 0.0624], ["H", "4e", 0.3374, 0.0335, 0.6272], ["As", "4e", 0.2418, 0.6408, 0.2412], ["O", "4e", 0.0679, 0.572, 0.2539], ["O", "4e", 0.1344, 0.7241, 0.0656], ["O", "4e", 0.2067, 0.0897, 0.967], ["O", "4e", 0.3018, 0.0943, 0.5517], ["O", "4e", 0.3701, 0.7045, 0.4585], ["O", "4e", 0.4219, 0.5786, 0.2264]], "relaxed_in": "r²SCAN", "starting_structure": "a measured one from the Crystallography Open Database"}, "values": {"mean_charges_e": {"Rb": 0.9, "H": 0.63, "As": 2.78, "O": -1.29}, "mean_basin_volumes_Å3": {"Rb": 26.7, "H": 1.6, "As": 8.3, "O": 18.8}}, "ground_state": {"method": "r²SCAN", "program": "our DFT code", "energy_above_hull_meV_per_atom": 0, "magnetic_order": "none"}, "run_times": {"this_property": ["Our DFT code, r²SCAN single point with Bader charges (56 atoms, 60 k-points): 38 s on 16 vCPUs (AMD EPYC)."]}}